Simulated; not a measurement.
{"material": "Pm-3n Nb₃Au(100) on Fd-3m YRh₂(100)", "family": "joints between two conductors", "design": {"substrate": "YRh2", "film": "Nb3Au", "fit": 1}, "method": "One abrupt interface between two stoichiometric slabs in vacuum, at 0 K, with the film strained to the substrate. Indices are on the axes of each space group's standard setting. Each crystal was relaxed beforehand in r²SCAN+rVV10 in VASP. The learned potential PET-MAD ranked its faces and endings, and with D3 chose the arrangement, and but for magnetic metals and some other magnets set the film's thinning and inner displacements and each slab's far face, which DFT holds as they are. r²SCAN+rVV10 in our DFT code (PAW, 480 eV, dipole correction) relaxed up to 6 Å on each side of the interface, and the same atoms of each slab alone, for up to three pairs of endings. The values are those of the pair with the highest work of separation less the cost of its two cuts, which is the potential's less what the bare slabs gain in DFT.", "check_against_measurements": {"summary": "The works were compared with published values for 30 pairs. The 6 pairs of solid elements, whose values rest on estimated surface energies, were 0.27 J/m² off (root mean square), but the 24 of a metal on a carbide, nitride or boride, mostly measured as liquid drops and then raised by 28% (the median by which the solid metals' calculated surface energies exceed their liquids' measured surface tensions), were 1.3 J/m² too high on average, and their differences hardly beat predicting none (1.15 against 1.26 J/m²). The work functions of 41 faces, nearly all of elements, were 0.31 eV off, and 0.11 eV too low on average. Works between other compounds, and the distance, are unchecked. About a fifth of the library was added after this comparison: most of its magnets, ordered alloys and semimetals, every crystal of over 24 atoms, and those with Pr, Nd or a noble gas.", "properties": {"work of separation": {"bar": "missed, with an error in a change of 1.18 J/m², against a bar of 0.45 and 1.44 for predicting no change", "least_change_taken_as_resolved": "1.45 J/m²"}, "contact potential": {"bar": "missed, with an error in a change of 0.41 eV, against a bar of 0.30 and 0.82 for predicting no change", "least_change_taken_as_resolved": "0.45 eV"}}}, "warnings": ["Nothing tests how far the two crystals would react in time, or whether this interface could be grown. Other faces, endings or oxygen contents can give very different values."], "substrate": {"formula": "YRh2", "space_group": "Fd-3m", "lattice_lengths_A": [7.482, 7.482, 7.482], "face": "(100)", "cells_in_the_ending": 1, "outer_planes_before_relaxing": "Rh₂, Y at 0.9 Å, Rh₂ at 1.9 Å, Y at 2.8 Å", "on_the_relaxed_bare_face": "each element's outermost atom lies at a depth of 0.0 Å for Rh and 0.6 Å for Y", "bare_work_function_eV": 4.3}, "film": {"formula": "Nb3Au", "space_group": "Pm-3n", "lattice_lengths_A": [5.203, 5.203, 5.203], "face": "(100)", "cells_in_the_ending": 1, "outer_planes_before_relaxing": "Nb, Nb₂Au at 1.3 Å, Nb at 2.6 Å", "on_the_relaxed_bare_face": "each element's outermost atom lies at a depth of 0.0 Å for Nb and 1.0 Å for Au", "note": "The lattice lengths are the unstrained crystal's, and the bare levels the strained film's.", "bare_work_function_eV": 3.93}, "fit": "1 cell of Nb₃Au(100) on 1 of YRh₂(100), with [010] along [011], in 28.0 Å² and 41 atoms; the film is strained by +1.7% and +1.7% in the plane and −0.9% along its normal", "values": {"work_of_separation_J_per_m2": 4.9, "shortest_distance_across_A": 2.68, "contact_potential_eV": -0.37}, "standard_errors": {}, "definitions": {"work_of_separation_J_per_m2": "The energy to part the interface into two relaxed slabs, with the film still strained.", "shortest_distance_across_A": "The shortest distance between an atom of the substrate and one of the film.", "contact_potential_eV": "The film's work function less the substrate's, on the bare faces that join."}, "search": ["the learned potential PET-MAD, with D3's dispersion, relaxed 96 placings of 6 pairs of endings, and has a work of separation of 5.12 J/m² for this one", "YRh₂ ends, before relaxing and in one cell of its face, in Rh₂, Y at 0.9 Å, Rh₂ at 1.9 Å, Y at 2.8 Å", "Nb₃Au ends, before relaxing and in one cell of its face, in Nb, Nb₂Au at 1.3 Å, Nb at 2.6 Å"], "other_endings": ["in the same DFT with Nb₃Au ending in Nb₂Au, Nb at 1.3 Å, Nb₂Au at 2.6 Å, which ranks 0.66 J/m² behind: contact potential +0.20 eV and work of separation 4.21 J/m², with a bare work function of 4.51 eV for Nb₃Au and Nb–Rh nearest across (its joined cell's furthest atom, of Nb, moved 0.27 Å)", "in the same DFT with YRh₂ ending in Rh, Y at 0.9 Å, Rh₂ at 1.9 Å, Y at 2.8 Å (the cut goes through a plane of Rh₂, and leaves it partly filled, with Rh), which ranks 0.71 J/m² behind: contact potential +0.19 eV and work of separation 4.35 J/m², with a bare work function of 3.74 eV for YRh₂ and Nb–Rh nearest across (its joined cell's furthest atom, of Rh, moved 0.49 Å)"], "bonding": "shortest distance across 2.68 Å (Au–Rh, the film's atom first); contacts within 1.17 times their covalent radii and 0.7 Å of both atoms' shortest: Au–Rh 7.1 per nm² at 2.68 Å, Nb–Rh 35.7 per nm² at 2.80–3.05 Å, Nb–Y 14.3 per nm² at 3.16–3.33 Å", "structure": {"cell_A": [[5.29, 0.0, 0.0], [0.0, 5.29, 0.0], [0.0, 0.0, 38.4]], "symbols": "Y Rh Rh Y Rh Rh Y Rh Rh Y Rh Rh Y Rh Rh Y Rh Rh Y Rh Rh Nb Nb Au Nb Nb Nb Au Nb Nb Nb Au Nb Nb Nb Au Nb Nb Nb Au Nb", "substrate_atoms": 21, "positions_from_the_learned_potential_A": [[0.0, 2.64, 7.03], [2.65, 1.25, 7.82], [2.65, 4.03, 7.82], [5.29, 5.28, 8.89], [1.32, 2.64, 9.6], [3.95, 2.64, 9.61], [2.64, 0.0, 10.64], [0.0, 3.95, 11.52], [0.0, 1.33, 11.52], [2.65, 2.65, 12.47], [3.97, -0.0, 13.41], [1.32, -0.0, 13.41], [0.0, 2.65, 14.33], [2.65, 1.33, 15.28], [2.64, 3.96, 15.28], [0.0, 0.01, 16.2], [1.35, 2.65, 17.19], [3.97, 2.65, 17.17], [2.65, 0.01, 18.02], [0.0, 3.97, 19.05], [0.0, 1.33, 19.06], [1.38, 5.28, 31.27], [3.91, 5.29, 31.27], [5.28, 2.64, 31.37], [2.64, 2.65, 30.27], [5.29, 1.31, 28.87], [5.29, 3.97, 28.87], [2.64, 0.0, 28.8], [2.65, 2.64, 27.63], [1.32, 5.28, 26.3], [3.98, 5.28, 26.3], [0.0, 2.64, 26.3], [2.65, 2.66, 25.0], [0.01, 1.32, 23.8], [0.01, 3.99, 23.8], [2.65, 0.01, 23.68], [2.67, 2.65, 22.4], [1.35, 0.01, 21.07], [3.97, 0.01, 21.07], [0.03, 2.65, 21.39], [2.67, 2.65, 19.73]], "relaxed_positions_A": [[0.0, 2.64, 7.03], [2.65, 1.25, 7.82], [2.65, 4.03, 7.82], [5.29, 5.28, 8.89], [1.32, 2.64, 9.6], [3.95, 2.64, 9.61], [2.64, 0.0, 10.64], [0.0, 3.95, 11.52], [0.0, 1.33, 11.52], [2.65, 2.65, 12.47], [3.97, 0.0, 13.41], [1.32, 0.0, 13.41], [0.0, 2.64, 14.33], [2.65, 1.33, 15.26], [2.65, 3.97, 15.26], [0.0, 0.0, 16.21], [1.35, 2.65, 17.16], [3.95, 2.65, 17.16], [2.65, 0.0, 18.04], [0.0, 3.97, 19.02], [0.0, 1.32, 19.02], [1.39, 5.29, 31.29], [3.92, 5.3, 31.29], [5.29, 2.65, 31.39], [2.65, 2.66, 30.28], [5.3, 1.32, 28.89], [5.3, 3.99, 28.89], [2.65, 0.01, 28.82], [2.66, 2.66, 27.65], [1.33, 5.29, 26.32], [3.99, 5.29, 26.32], [0.01, 2.65, 26.32], [2.66, 2.65, 25.01], [0.01, 1.31, 23.79], [0.01, 3.99, 23.79], [2.66, 0.0, 23.72], [2.65, 2.65, 22.42], [1.35, 0.0, 21.11], [3.96, 0.0, 21.1], [0.01, 2.65, 21.36], [2.65, 2.65, 19.76]], "largest_force_eV_per_A": 0.046}, "run_times": ["structure search with the learned potential PET-MAD and D3 (41 atoms): 139 s on 16 vCPUs (AMD EPYC).", "r²SCAN+rVV10 relaxation of a slab in our DFT code, 7 runs (20 to 41 atoms): 44 to 130 s each on 16 vCPUs (AMD EPYC).", "r²SCAN+rVV10 single point of a slab in our DFT code, 7 runs (20 to 41 atoms): 13 to 59 s each on 16 vCPUs (AMD EPYC, Intel Xeon)."]}